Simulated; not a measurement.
{"material": "amorphous Sb₂₆Te₇₄", "nominal_atomic_percent": {"Sb": 26.0, "Te": 74.0}, "how_its_cells_were_made": "A learned potential (a NEP) cooled 6 melts of about 100 atoms (starting temperature 1200 K) at 0.7 to 2.1 K/ps, under 0.3 GPa, and another, PET-MAD, annealed them. VASP, in r²SCAN+rVV10 without spin, then relaxed each glass's atoms and volume at 0 K. The melts were cooled under a load, which was chosen to bring six trial glasses near their measured densities. So fast a quench leaves more disorder than a real glass has, and the composition may really crystallise or unmix.", "remarks": ["Some of these results are doubtful; see the notes after them."], "cell": "Number 5 of 5. One cell's values scatter about the glass's.", "atoms_in_the_cell": {"Sb": 26, "Te": 74}, "structure": {"method": "A learned potential's quench, last relaxed in r²SCAN+rVV10 by our DFT code.", "cubic_cell_side_angstrom": 15.22, "positions_angstrom": {"Sb": [[5.61, 6.72, 2.52], [9.58, 3.73, 7.07], [12.02, 4.72, 11.48], [2.41, 4.55, 0.32], [11.53, 12.31, 15.11], [13.11, 14.91, 4.91], [0.47, 14.74, 8.51], [2.11, 14.87, 2.14], [3.04, 4.0, 9.13], [6.09, 7.86, 10.18], [5.72, 2.42, 0.18], [6.46, 9.59, 6.48], [4.76, 0.91, 10.78], [1.32, 7.55, 2.81], [12.36, 8.81, 13.25], [4.77, 9.92, 12.67], [13.2, 5.23, 0.44], [8.77, 14.72, 6.43], [8.66, 0.6, 10.52], [7.75, 2.9, 3.52], [14.34, 1.61, 14.27], [2.11, 11.16, 0.67], [7.54, 11.88, 10.3], [0.43, 6.1, 7.56], [7.97, 11.35, 14.18], [1.09, 7.85, 13.17]], "Te": [[1.23, 10.66, 3.41], [13.47, 1.75, 6.88], [8.23, 8.86, 12.0], [13.51, 5.11, 4.98], [3.27, 7.52, 5.07], [6.42, 3.28, 9.5], [9.19, 0.42, 14.84], [7.95, 9.1, 4.06], [6.69, 14.23, 8.9], [2.7, 1.45, 0.01], [10.69, 9.91, 11.04], [8.28, 3.96, 0.54], [0.2, 4.04, 9.43], [0.45, 4.7, 2.54], [10.56, 12.22, 3.87], [4.41, 13.71, 5.68], [13.75, 9.79, 7.68], [10.29, 0.07, 3.89], [14.98, 4.25, 13.42], [0.76, 13.96, 5.58], [6.87, 12.85, 4.9], [4.45, 4.08, 2.37], [13.01, 12.43, 2.35], [4.18, 13.1, 1.28], [6.14, 0.07, 2.36], [10.97, 6.21, 2.32], [2.83, 14.04, 11.78], [12.74, 0.82, 12.06], [13.05, 13.67, 9.09], [8.83, 11.0, 7.44], [2.46, 4.69, 6.2], [1.96, 10.56, 12.76], [14.08, 7.8, 4.77], [10.81, 1.41, 8.16], [8.32, 13.43, 1.04], [2.03, 8.05, 9.0], [10.1, 7.76, 5.29], [0.63, 0.5, 11.4], [4.87, 4.54, 13.39], [12.23, 8.61, 2.5], [6.8, 7.01, 7.61], [3.2, 7.54, 0.57], [3.07, 6.82, 11.21], [5.75, 12.59, 12.63], [14.36, 8.17, 0.4], [10.53, 2.49, 12.48], [9.81, 5.59, 9.88], [5.9, 9.91, 0.24], [4.96, 10.36, 9.42], [3.43, 1.3, 8.28], [3.0, 2.85, 12.02], [10.3, 9.78, 0.27], [1.01, 10.87, 6.9], [13.64, 11.08, 10.13], [7.01, 0.72, 13.05], [2.0, 12.41, 9.16], [11.02, 6.12, 13.72], [13.7, 11.57, 13.47], [10.48, 3.02, 4.29], [3.83, 10.23, 4.27], [12.24, 2.37, 0.88], [0.27, 13.24, 0.3], [7.48, 4.83, 11.52], [7.09, 1.76, 6.21], [14.24, 7.91, 11.22], [0.93, 1.66, 5.41], [14.4, 1.84, 2.97], [7.42, 5.51, 4.4], [9.88, 13.44, 11.34], [10.33, 8.76, 7.97], [4.14, 0.89, 4.18], [11.91, 5.5, 7.37], [7.27, 6.52, 0.17], [11.89, 12.73, 6.45]]}}, "density": {"method": "The volume that VASP's r²SCAN+rVV10 gave after the learned potential's quench.", "known_error": "It was about 4% under the measured density in 32 chalcogenide glasses and films.", "g_per_cm3": 5.94}, "thermal_conductivity": {"method": "Calculated by the harmonic theory of Allen and Feldman, in r²SCAN+rVV10 without spin, by our plane-wave PAW DFT code. That relaxed the cell's atoms again at its volume, to 0.003 eV/Å, and found its force constants by perturbation theory, at 300 eV and Γ. They were interpolated to 4×4×4 wavevectors. The long-ranged forces of the Born charges are left out in this cell, where the filled and empty levels at that k-point, which may be a defect's, lie within 0.5 eV, and the levels there are smeared by 0.05 eV. A mode's diffusivity sums its couplings to the others by the heat flux, and we gave that sum's delta function a Gaussian's standard deviation of 0.26 meV, which is four spacings of the lower half of the modes. The modes have Bose–Einstein statistics, and the structure is frozen at every temperature. Anharmonicity, the long free paths of sound waves, any electrons' heat and a film's interfaces are left out.", "known_error": "It usually reads low, and it failed its check on changes. For about 35 chalcogenide glasses and films at room temperature, it gave a median of about 0.75 of the measured value, and 0.6 to 1.15 for eight in ten. Most bulk selenides read about 0.7, as did Ge₂Sb₂Te₅, the best-measured film, while one laboratory's films and two Te-rich glasses mostly read high. It followed the changes among bulk Ge–Ga–Se glasses, but among like tellurides it did worse than assuming none. Other temperatures are unchecked, and many such glasses soften or crystallise below 600 K.", "cautions": ["Some of these results are doubtful; see the notes after them."], "at_300_k_w_per_m_k": 0.171, "along_x_y_and_z_at_300_k_w_per_m_k": [0.175, 0.151, 0.187], "by_temperature_w_per_m_k": {"100 K": 0.161, "150 K": 0.167, "200 K": 0.169, "250 K": 0.17, "300 K": 0.171, "400 K": 0.172, "500 K": 0.172, "600 K": 0.172}, "notes_on_the_results": {"cautions": ["In this cell, some interpolated modes away from Γ are imaginary, and are left out."]}}, "notes_on_the_results": {"remarks": ["2 of the 6 melts showed Bragg peaks at first, and ended amorphous only when cooled again, faster.", "1 of the 6 melts ended with crystallites or stacked layers, and is left out."]}, "run_times": ["r²SCAN+rVV10 relaxation, perturbation theory and Allen–Feldman sums in our DFT code (100 atoms): 3,476 s on 16 vCPUs (AMD EPYC)."]}